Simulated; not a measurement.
{"formula": "La8RhPt5", "space_group": "I-4", "property": "orbital make-up of the electronic states", "method": {"name": "r²SCAN, with Löwdin's projections of the states", "program": "our DFT code", "known_error": "In our tests on 61 crystals, our DFT code and VASP agreed within 0.05 eV on a centre and 1 point on a share nine times in ten, but another choice of orbitals often changes a share by 10 to 60% of itself, and typically moves a centre by 0.1 eV, or by 0.3 for an early metal's d and 0.7 for a metal's p."}, "notes": ["Our DFT code projects the states on free atoms' orbitals, made orthogonal by Löwdin's method, and our own script averages over energy, so counts and shares are approximate.", "A shell's centre is the mean energy of the middle 80% of its filled states, over all its element's atoms, and its marks are the means around their 10% and 90% points. Its count includes its share of the bonds, so a formally empty shell has one too.", "Energies are from the Fermi level, and states are counted down to −12 eV, or −17 for La 5d. A shell may have gaps between its marks, so its centre is a mean and needn't be a level. Weight in a distant band can pull a mark far out, and the centre too.", "Densities of states are of both spins, and are converged to about 5%, except beside narrow peaks and in dips. Those at the Fermi level are averaged over about 0.1 eV, so beside a steep edge they take in its tail.", "The rest of the states lies in shells that aren't named, such as most elements' outer s, or in no orbital, as between the atoms. Most metals' empty p shells aren't projected on, so their neighbours' counts and shares take in part of that weight.", "The d shell of La is wide enough to take in part of the neighbours' states, so its weight in the filled states and at the Fermi level can be too high.", "The f shell of La is empty in the free atom, so its count is mixed in from other states, and its weight in the filled states and at the Fermi level depends much on the projection.", "These states are calculated without spin–orbit coupling, which would split Pt 5d."], "values": {"filled_shells": {"La 5d": {"electrons_per_atom": 2.1, "centre_eV": -2.52, "lower_mark_eV": -4.3, "upper_mark_eV": -0.3}, "La 4f": {"electrons_per_atom": 0.2, "centre_eV": -2.43, "lower_mark_eV": -4.0, "upper_mark_eV": -0.2}, "Rh 4d": {"electrons_per_atom": 8.4, "centre_eV": -2.54, "lower_mark_eV": -3.2, "upper_mark_eV": -2.2}, "Pt 5d": {"electrons_per_atom": 8.9, "centre_eV": -3.65, "lower_mark_eV": -4.2, "upper_mark_eV": -3.1}}, "states_at_the_fermi_level_per_eV_per_atom": 1.05, "mean_states_per_eV_per_atom_in_ranges_from_the_fermi_level": {"−1.5 to 0 eV": 0.52, "−0.3 to 0 eV": 0.7, "0 to 0.3 eV": 1.16, "0 to 1.5 eV": 1.2}, "shares_at_the_fermi_level_percent": {"La 5d": 67, "La 4f": 9, "Pt 5d": 6, "Rh 4d": 2, "the rest": 17}, "states_at_the_fermi_level_per_eV_per_atom_of_its_element": {"La 5d": 1.24, "La 4f": 0.16, "Rh 4d": 0.25, "Pt 5d": 0.17}}, "structure": {"cell": {"a": 9.096, "c": 9.193}, "sites": [["La", "8g", 0.055, 0.3011, 0.9343], ["La", "8g", 0.0582, 0.1914, 0.3177], ["Rh", "2a", 0, 0, 0], ["Pt", "2c", 0, 0.5, 0.25], ["Pt", "8g", 0.1216, 0.2492, 0.6254]], "relaxed_in": "r²SCAN", "starting_structure": "a calculated one from the Alexandria database"}, "ground_state": {"method": "r²SCAN", "program": "our DFT code", "energy_above_hull_meV_per_atom": 5, "magnetic_order": "none"}, "notes_on_the_results": {"notes": ["Within 1.5 eV of the Fermi level the density of states, per eV and atom and averaged over about 0.1 eV, is highest (1.57) at +1.05 eV. Within 1.5 eV of the Fermi level it is lowest (0.063) at the lower end of that range."]}, "run_times": {"this_property": ["Our DFT code, r²SCAN single point with density of states (14 atoms, 6×6×6 k-mesh, 10×10×10 k-mesh for the density of states): 1.7 min on 16 vCPUs (AMD EPYC)."]}}